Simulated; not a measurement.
{"formula": "Cs2SiS3", "space_group": "C2/m", "property": "Bader charges", "method": {"name": "r²SCAN+rVV10, with Bader's analysis of the density", "program": "our DFT code", "known_error": "In our tests on over 100 crystals, our DFT code's and VASP's mean charges of an element differed by 0.01 e in the median, and by about 0.3 e at most, in perchlorates, where our DFT code's match a calculation with all the electrons."}, "notes": ["A Bader charge is not an oxidation state: in a salt it's usually smaller, and in an alloy it also counts how the atoms share the space.", "Our own script averages the atoms' charges, and gives any maximum of the density on a bond between two like atoms of a non-metal or metalloid to those atoms.", "The remaining notes are on the crystal's structure and ground state.", "The gap in r²SCAN+rVV10 is typically 20 to 30% too narrow, by our tests."], "structure": {"cell": {"a": 13.57, "b": 7.123, "c": 9.83, "beta": 124.89}, "sites": [["Cs", "4i", 0.0782, 0, 0.3569], ["Cs", "4i", 0.2979, 0, 0.1865], ["Si", "4i", 0.3881, 0, 0.8252], ["S", "4g", 0, 0.2734, 0], ["S", "4i", 0.2186, 0, 0.7796], ["S", "4i", 0.392, 0, 0.6174]], "relaxed_in": "r²SCAN+rVV10", "starting_structure": "a calculated one from the Materials Project"}, "values": {"mean_charges_e": {"Cs": 0.82, "Si": 2.67, "S": -1.44}, "mean_basin_volumes_Å3": {"Cs": 38.7, "Si": 6.0, "S": 36.8}}, "ground_state": {"method": "r²SCAN+rVV10", "program": "our DFT code", "energy_above_hull_meV_per_atom": 0, "magnetic_order": "none"}, "run_times": {"this_property": ["Our DFT code, r²SCAN+rVV10 single point with Bader charges (12 atoms, 108 k-points): 15 s on 16 vCPUs (AMD EPYC)."]}}